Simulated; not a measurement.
{"film": "amorphous InGaZnO₄", "defect": "an oxygen vacancy", "method": "Plane-wave PAW DFT in VASP 6.6.1, with the potentials In_d, Ga_d_GW, Zn, O and H, at 450 eV, in a periodic amorphous cell of about 72 metal atoms, made self-consistent at the one k-point (¼, ¼, ¼). Each run begins with a rough one in PBEsol, which in a charged cell gives a BRMIX warning, as it starts from neutral atoms. Every run is a single point at a structure that r²SCAN relaxed in our DFT code, in a cell that a learned potential had quenched. A defect's structure is a minimum from a search about one site. It needn't be the lowest there, nor its charge the stable one. The cell has one defect for about 100 O, and a uniform background cancels any charge. Its O are matched to the perfect film's by the least movement, which also names any vacant site, and a distance from the defect is from the nearest of that site and its H. r²SCAN and LAK are meta-GGAs, and HSE06 is a screened hybrid. A shift is a core electron's binding energy, as XPS sees it, less its element's mean in the perfect cell. An initial-state shift has no hole, and is that of the depth of r²SCAN's 1s level, for the metals too. A shift with the hole comes from the cost in total energy of taking an electron from one atom's O 1s, In 3d, Ga 2p or Zn 2p shell and out of the cell, while the valence electrons relax, without spin, and the atoms and the other core electrons are held. That cost less the 1s level's depth is set against its mean over eight O, or two atoms of that metal, drawn at random from the perfect cell, and the difference is added to the initial-state shift. A defect's cell is aligned with the perfect one on the levels of the half of the atoms that lie furthest from the defect. The atoms described are any hydroxyl's O, the nearest metal to any H on metal and, where electrons are trapped, the nearby metal or pair of metals whose spheres gain most s electrons in r²SCAN. Beside an H, those must also match the metals that hold the electrons in our DFT code. If that leaves no O or no metal, the most changed one is added, which is that within 4 Å whose 1s level the defect moves most, up or down. In, Ga and Zn count as bonded to O within 2.65, 2.35 and 2.5 Å, and to H within 2.45, 2.2 and 2.25, and H to O within 1.3.", "film's_making": "The film is modelled by 8 cubic, periodic and stoichiometric cells of 168 atoms, with no surface and no hydrogen of their own. A learned potential cooled each from a melt, at 10 K/ps from 1,900 to 700 K, at no pressure. r²SCAN relaxed the cells to zero pressure, though a cube keeps a shear stress of about 1 GPa, and aged them: it put a vacancy (neutral, and +2) or a proton at each O, or a hydride beside each metal atom, relaxed, undid that and relaxed again, and kept any form that was over 0.04 eV lower with no O–O or metal–metal bond. A wider search can still find lower ones. A sputtered or ALD film isn't made so, and its structure may differ.", "known_errors": "An initial-state shift can have the wrong sign beside a defect: in our first 450 or so defects, r²SCAN's hole added 0.4 to 1.0 eV at a hydroxyl, and took 0.3 to 1.0 eV from a metal with trapped electrons, 0.2 ± 0.1 from a hydride's metal and 0.1 ± 0.2 from an O beside a vacancy. Beside a charged defect that was alone, with no free carriers, the shifts would be roughly 0.2 eV higher for each positive charge and lower for each negative one, which can be 100% of them, and that isn't added. The few drawn atoms leave the zero of the shifts with a hole unsure by about 0.04 eV, or 8% of a shift of 0.5 eV. In five defects' cells, a cutoff of 600 eV or four k-points moved r²SCAN's shifts by at most 0.01 eV, or 2% of their mean size. Between gases, such shifts were within about 5% of those of PySCF with all electrons, though each metal had only two or three gases. No larger cell was tried, and no second code has repeated a film.", "lab_check": "Against hydroxyls' measured O 1s shifts in eight crystalline hydroxides and oxyhydroxides, r²SCAN's were 14% (0.16 eV) off on average, mostly too small, which passes our bar of 25%. LAK's and HSE06's were 12% off. In amorphous InGaZnO₄, ZnGa₂O₄ and ZnAl₂O₄, seven separations of O 1s from a metal's line, less the same in that metal's own oxide, were 92% (0.23 eV) off in r²SCAN, which misses that bar, though the sources themselves scatter by 0.1 to 0.3 eV. The shifts of metal–metal bonds in GaSe and InSe had the right sign and were 33% too small, but are too few for a test. No shift at a vacancy or a hydride was checked.", "series": "XPS shifts: oxygen vacancies in amorphous InGaZnO₄", "cell": {"name": "cell 3, site 99, from a later search", "atoms_with_no_defect": "In24 Ga24 Zn24 O96", "side_Å": 12.92, "film's_density_g/cm³": 5.84}, "charge": "+2", "metals_about_the_vacant_site_in_the_perfect_film": "InGaZn2", "atoms_within_4_Å_of_the_defect_or_described_below,_by_their_numbers_in_this_cell,_xyz_in_Å": "the vacant site: 0.00 0.00 0.00; O 99: 1.09 -0.53 1.16; Zn 53: 0.42 -1.82 -0.08; O 89: 0.25 -0.62 -1.77; Ga 34: -0.29 0.39 1.98; Zn 54: 1.64 0.65 -1.70; In 17: -1.61 0.36 -1.92; O 90: -0.95 2.05 1.57; O 101: -0.96 2.41 -1.30; O 141: -2.87 0.72 -0.18; O 82: -1.20 -2.72 0.51; O 106: -1.81 -0.55 2.35; Ga 45: -2.09 2.39 0.20; O 76: 1.05 1.23 3.06; O 153: 3.09 -0.79 -1.44; In 2: 2.80 0.34 2.14; O 75: 1.63 -3.02 -0.93; O 93: -2.36 -1.60 -2.16; O 161: 2.74 2.16 -1.04; Ga 31: -2.54 -2.68 -0.73; Zn 64: -3.58 -0.58 1.35; In 22: 1.67 -2.08 -2.87", "about_this_form": ["A wider search in r²SCAN has since found a lower form at this site and charge."], "atoms": [{"line": "O 1s of atom 99", "is": "the most changed O within 4 Å", "neighbours_(and_how_many_O_each_metal_has)": "Ga at 1.85 Å (4 O), Zn at 1.91 Å (4 O), In at 2.16 Å (5 O)", "from_the_defect_Å": 1.68, "in_the_perfect_film": "Zn at 1.93 Å (4 O), Zn at 2.04 Å (5 O), In at 2.12 Å (5 O)", "moved_from_there_Å": 1.35, "initial-state_shift_in_r²SCAN_eV": 0.23, "of_which_the_change_from_the_perfect_film_eV": 0.74, "shift_with_the_hole_eV": {"r²SCAN": 0.2, "LAK": 0.23, "HSE06": 0.21}}, {"line": "In 3d of atom 17", "is": "the most changed metal within 4 Å", "neighbours": "O at 2.08, 2.10, 2.12, 2.18 and 2.23 Å; nearest metal Ga at 2.98 Å", "from_the_defect_Å": 2.53, "in_the_perfect_film": "O at 2.10, 2.16, 2.17, 2.23, 2.24 and 2.35 Å; nearest metal Zn at 2.97 Å", "moved_from_there_Å": 0.21, "initial-state_shift_in_r²SCAN_eV": 0.15, "of_which_the_change_from_the_perfect_film_eV": 0.3, "shift_with_the_hole_eV": {"r²SCAN": 0.11, "LAK": 0.13, "HSE06": 0.14}}], "other_atoms_within_4_Å": {"columns": "the atom (and its neighbours), its distance from the defect in Å, its initial-state shift in r²SCAN, and the change in that from the perfect film, in eV", "rows": ["Zn 53 (4 O) 1.87 -0.17 0.24", "O 89 (In2Zn2) 1.89 0.29 0.53", "Ga 34 (4 O) 2.04 0.23 0.10", "Zn 54 (4 O) 2.45 0.06 -0.06", "O 90 (InGa2) 2.75 0.02 0.14", "O 101 (In2Ga) 2.90 0.04 0.14", "O 141 (InGaZn2) 2.96 0.26 0.22", "O 82 (Ga2Zn) 3.01 0.20 0.25", "O 106 (Ga2Zn) 3.02 0.15 0.03", "Ga 45 (4 O) 3.19 0.00 0.06", "O 76 (In2GaZn) 3.46 0.13 -0.27", "O 153 (In2Zn2) 3.50 -0.51 -0.23", "In 2 (5 O) 3.54 0.19 0.08", "O 75 (InGaZn2) 3.56 -0.13 0.09", "O 93 (InGaZn) 3.58 -0.15 0.00", "O 161 (InGaZn2) 3.64 0.36 -0.30", "Ga 31 (4 O) 3.77 -0.30 -0.01", "Zn 64 (5 O) 3.87 0.00 -0.01", "In 22 (6 O) 3.92 0.40 0.21"]}, "initial-state_shifts_in_r²SCAN_of_the_cell's_95_O": {"mean_change_from_the_perfect_film_of_the_12_within_4_Å_eV": 0.11, "greatest_eV": {"here": 0.92, "at_the_same_sites_in_the_perfect_film": 1.0}, "number_over_+0.8_eV": {"here": 3, "at_the_same_sites_in_the_perfect_film": 2}}, "rough_addition_to_the_shifts_beside_the_defect_if_it_were_alone,_with_no_background_or_free_carriers,_as_a_point_charge_in_the_film's_calculated_static_permittivity_eV": 0.4, "mean_seconds_for_one_hole_on_16_vCPUs,_with_the_last_two_starting_from_r²SCAN's_orbitals": {"the start in PBEsol": 344, "r²SCAN": 528, "LAK": 598, "HSE06": 3198}, "run_times": ["r²SCAN ground state, with core levels and field gradients, in VASP, 2 runs (167 to 168 atoms): 440 to 743 s each on 16 vCPUs (AMD EPYC).", "single points with a core hole in r²SCAN, then LAK, then HSE06, in VASP, 2 runs (167 atoms): 3,534 to 5,806 s each on 16 vCPUs (AMD EPYC, Intel Xeon).", "LAK ground state, with core levels and field gradients, in VASP (167 atoms): 536 s on 16 vCPUs (Intel Xeon).", "HSE06 ground state, with core levels and field gradients, in VASP (167 atoms): 2,482 s on 16 vCPUs (Intel Xeon)."]}